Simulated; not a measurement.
{"formula": "Ca4Au3Sn", "space_group": "R-3m", "property": "electric field gradients and quadrupole couplings", "method": {"name": "r²SCAN", "program": "dft", "known_error": "In our tests on 74 crystals, 83 quadrupole couplings of various elements lay typically 10% from the measured ones, and within 25% four times in five, though small ones can be far off."}, "notes": ["Spin–orbit coupling is left out, which can move the gradients at and beside Au and Sn. In our tests it moved some heavy elements' by next to nothing, and Bi's in Bi₂Se₃ by over half."], "caution": "Some of these results are doubtful; see the notes after them.", "structure": {"cell": {"a": 5.164, "c": 25.6}, "sites": [["Ca", "6c", 0, 0, 0.1212], ["Ca", "6c", 0, 0, 0.3722], ["Au", "3a", 0, 0, 0], ["Au", "6c", 0, 0, 0.25], ["Sn", "3b", 0, 0, 0.5]], "relaxed_in": "r²SCAN", "starting_structure": "a calculated one from the Alexandria database"}, "values": {"sites": null}, "ground_state": {"method": "r²SCAN", "program": "dft", "energy_above_hull_meV_per_atom": 22, "magnetic_order": "none"}, "notes_on_the_results": {"notes": ["The gradients are for atoms at rest. Vzz is the tensor's principal value of largest size, in 10²¹ V/m², and η its asymmetry. C_Q is the size of eQVzz/h, for ¹⁹⁷Au, which has spin 3/2 and Q = +547 mb (Stone, IAEA, INDC(NDS)-0833, 2021). A site's number counts its element's sites in the structure's order. None is given as a value, since a gradient at Au didn't settle.", "The gradient at Au1 didn't settle, since its Vzz of about +0.32 changes by 0.22 on a coarser mesh of k-points.", "At Au2, Vzz = −3.56 along c (towards a neighbouring Ca) and η = 0, so ¹⁹⁷Au has C_Q = 47.1 MHz and its NQR line at 23.5 MHz. A coarser mesh of k-points changes it by 5%.", "By Löwdin's projections, Au2's d orbitals hold 9.72 electrons, and dxy + dx²−y² − (dxz + dyz)/2 − dz² is 0.00, with z along the axis of Vzz. These counts move charge from anions to cations, so they compare only between sites with like neighbours, and to about 0.03 electron. A positive imbalance makes Vzz more positive, but uneven p orbitals, which aren't counted, often outweigh it.", "Vzz at other sites: Ca1 +0.68, Ca2 −1.11, Sn +0.82.", "At another element's site that isn't called unsure, a coarser mesh of k-points may change the gradient by up to a quarter, or by 0.04 × 10²¹ V/m² where it is small."]}, "run_times": {"this_property": ["r²SCAN single point with electric field gradients, 2 runs (8 atoms, 800 eV cutoff): 26 s (1,323 k-points) and 42 s (2,048 k-points) on 16 vCPUs (AMD EPYC).", "r²SCAN single point (8 atoms, 500 k-points): 24 s on 4 vCPUs (AMD EPYC).", "Together these used 20 vCPU-minutes."]}}